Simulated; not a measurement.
{"formula": "AgAuIn2O4", "space_group": "P-6m2", "property": "quasiparticle band gap", "method": {"name": "G₀W₀ from HSE06, without phonons or spin–orbit coupling", "program": "dft", "known_error": "In our tests on six crystals whose gaps in r²SCAN are too narrow to start from, G₀W₀ from HSE06 without spin–orbit coupling was 0.1 to 0.5 eV wider than the measured gap."}, "notes": ["Spin–orbit coupling on Au and In can narrow the gap by tenths of an eV or more where their p or d states form a band edge, above all a degenerate one.", "The DFT code gives the quasiparticle levels, and our own scripts extrapolate them in plane waves and k-points and interpolate them onto a denser mesh of k-points.", "The remaining notes are on the crystal's structure and ground state.", "r²SCAN puts Cu's and Ag's filled d levels too high, so such a compound's gap is typically 0.8 to 1.5 eV too narrow, and can close."], "values": {"band_gap_eV": 1.55, "gap_type": "indirect", "valence_top_at": "L", "conduction_bottom_at": "Γ", "least_direct_gap_eV": 2.93, "least_direct_gap_at": "Γ", "numerical_error_eV": 0.11, "quasiparticle_weight_at_valence_top": 0.79, "quasiparticle_weight_at_conduction_bottom": 0.83, "gap_between_the_same_states_in_HSE06_eV": 0.73, "gap_between_the_same_states_with_bare_exchange_eV": 7.1, "band_gap_with_spin_orbit_eV": null}, "structure": {"cell": {"a": 3.301, "c": 12.506}, "sites": [["Ag", "1a", 0, 0, 0], ["Au", "1d", "1/3", "2/3", 0.5], ["In", "2i", "2/3", "1/3", 0.2519], ["O", "2g", 0, 0, 0.1667], ["O", "2h", "1/3", "2/3", 0.336]], "relaxed_in": "r²SCAN", "starting_structure": "a calculated one from the Open Quantum Materials Database"}, "ground_state": {"method": "r²SCAN", "program": "dft", "energy_above_hull_meV_per_atom": 19, "band_gap_eV": 0.0, "band_gap_with_spin_orbit_eV": 0.0, "magnetic_order": "none"}, "notes_on_the_results": {"notes": ["On 128 k-points, with the screening and the empty bands cut off at 100 eV, G₀W₀'s gap is an unconverged 1.20 eV. Extrapolating the mesh, from 72 and 128 points, changes that by −0.01 eV. Extrapolating the basis, by runs with harder PAW files and cutoffs of up to 260 eV on a coarser mesh, and by a remainder that is fitted to higher cutoffs in small cells, changes it by +0.37 eV. The numerical error is about ±0.11 eV, mostly from carrying the basis's effect from the coarser mesh to the edge states.", "The gap with spin–orbit coupling isn't given. The coupling's effect is taken from r²SCAN's band edges, and without a hybrid the crystal has hardly any gap.", "The remaining notes are on the crystal's structure and ground state.", "Spin–orbit coupling takes the ground state's density of states at the Fermi level from 0.02 to 0.11 per eV per atom."]}, "run_times": {"this_property": ["G₀W₀@HSE06 quasiparticle energies with their ground state, 2 runs (8 atoms, 312 bands, 100 eV screening cutoff): 18 s (9 k-points) and 91 s (72 k-points) on 4 vCPUs (Intel Xeon).", "G₀W₀@HSE06 quasiparticle energies with their ground state, 4 runs (8 atoms): from 14 s (9 k-points, 620 bands, 165 eV screening cutoff) to 36 s (9 k-points, 340 bands, 105 eV screening cutoff) on 16 vCPUs, summing to 1.8 min.", "r²SCAN single point with band energies (8 atoms, 576 k-points, bands at 26 k-points): 21 s on 4 vCPUs (Intel Xeon).", "Together these used 37 vCPU-minutes."]}}